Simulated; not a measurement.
{"formula": "Zr4PtZn3", "space_group": "Pmm2", "property": "relaxed structure and formation energy", "method": {"name": "r²SCAN", "program": "dft", "known_error": "On alloys and other crystals with few anions or none in our tests, it missed measured formation enthalpies by 0.05 eV per atom and volumes by 1.5% on average. Its competing phases and elements may have used any of our builds. Put on one zero, their energies agreed within 0.13 meV per atom in nine of ten, but about one magnetic run in fifty ended in another state."}, "notes": ["A learned potential took the relaxation's first steps, and DFT finished it. No distortion of lower symmetry was looked for, except any that an order of spins or orbitals brings, so the crystal may be unstable against one.", "The values with spin–orbit coupling rest on a further run, with no atom moved. All the others leave it out.", "The hull is built from a list of measured and predicted phases of these elements, in the same method. Most of those were relaxed by a learned potential and then loosely by DFT, which in a few left the potential's cell as it was.", "In our tests the cohesive energies of 22 transition metals missed by 0.4 eV per atom on average, and a compound carries its elements' errors in proportion.", "The states at the Fermi level are averaged over about 0.1 eV.", "A label such as Zr1 counts that element's sites, in the structure's order.", "The formation energy is relative to ω-Zr (lower in r²SCAN than its usual form), fcc Pt and hcp Zn.", "Our list of phases has no other structure of this formula, so none was compared."], "structure": {"cell": {"a": 3.425, "b": 4.195, "c": 10.538}, "sites": [["Zr", "1a", 0, 0, 0], ["Zr", "1b", 0, 0.5, 0.3104], ["Zr", "1c", 0.5, 0, 0.505], ["Zr", "1d", 0.5, 0.5, 0.8008], ["Pt", "1a", 0, 0, 0.7335], ["Zn", "1b", 0, 0.5, 0.5764], ["Zn", "1c", 0.5, 0, 0.2262], ["Zn", "1d", 0.5, 0.5, 0.0797]], "relaxed_in": "r²SCAN", "before_relaxation": {"source": "a calculated one from the Alexandria database", "space_group": "Pmm2", "cell": {"a": 3.386, "b": 4.252, "c": 10.652}, "sites": [["Zr", "1a", 0, 0, 0], ["Zr", "1b", 0, 0.5, 0.3165], ["Zr", "1c", 0.5, 0, 0.5043], ["Zr", "1d", 0.5, 0.5, 0.8078], ["Pt", "1a", 0, 0, 0.7338], ["Zn", "1b", 0, 0.5, 0.5803], ["Zn", "1c", 0.5, 0, 0.2291], ["Zn", "1d", 0.5, 0.5, 0.0833]]}}, "values": {"formation_energy_eV_per_atom": -0.481, "energy_above_hull_meV_per_atom": 62, "cohesive_energy_eV_per_atom": 4.59, "band_gap_eV": 0.0, "states_at_fermi_level_per_eV_per_atom": 0.75, "unenhanced_sommerfeld_coefficient_mJ_per_K2_per_mol_of_atoms": 1.78, "density_g_per_cm3": 8.29, "volume_Å3_per_atom": 18.93, "magnetic_order": "none", "formation_energy_with_spin_orbit_eV_per_atom": -0.482, "band_gap_with_spin_orbit_eV": 0.0, "states_at_fermi_level_with_spin_orbit_per_eV_per_atom": 0.74, "dimensions_of_bonding": 3, "is_polar": true, "nearest_neighbours_Å": {"Zn–Zn": 2.6, "Pt–Zn": 2.67, "Zr–Pt": 2.8, "Zr–Zn": 2.8}, "neighbours": {"Zr1": "1 Pt at 2.81 Å, 6 Zn (4 at 2.84 and 2 at 2.93 Å) and 6 Zr at 3.43 Å", "Zr2": "7 Zn (1 at 2.80, 4 at 2.85 and 2 at 2.97 Å) and 6 Zr (4 at 3.40 and 2 at 3.43 Å)", "Zr3": "5 Zn (4 at 2.81 and 1 at 2.94 Å), 2 Pt at 2.96 Å and 6 Zr (4 at 3.40 and 2 at 3.43 Å)", "Zr4": "4 Pt at 2.80 Å, 3 Zn (2 at 2.92 and 1 at 2.94 Å) and 6 Zr at 3.43 Å", "Pt": "2 Zn at 2.67 Å and 7 Zr (4 at 2.80, 1 at 2.81 and 2 at 2.96 Å)", "Zn1": "2 Pt at 2.67 Å and 7 Zr (1 at 2.80, 4 at 2.81 and 2 at 2.92 Å)", "Zn2 and Zn3": "2 Zn at 2.60 Å and 7 Zr at 2.84 to 2.97 Å"}, "shortest_distances_of_other_pairs_Å": {"Pt–Pt": 3.43}, "lowest_mixture_of_other_formulas": [{"formula": "ZrZn", "space_group": "Pm-3m", "share_of_atoms": 0.75, "formation_energy_eV_per_atom": -0.322, "structure_is_from": "the Materials Project"}, {"formula": "ZrPt", "space_group": "Cmcm", "share_of_atoms": 0.25, "formation_energy_eV_per_atom": -1.207, "structure_is_from": "the Materials Project"}], "energy_above_that_mixture_meV_per_atom": 62}, "notes_on_the_results": {"notes": ["No lower state came from starting with parallel or opposed spins."]}, "run_times": {"relaxation_and_ground_state": ["The learned potential PET-MAD, first guess at the structure, which DFT may not use (8 atoms): 14 s on 4 vCPUs (Intel Xeon).", "r²SCAN single point, 9 runs (8 atoms): from 14 s (240 k-points, light settings) to 63 s (200 k-points, spin-polarised, light settings) on 4 vCPUs (AMD EPYC), summing to 4.7 min.", "r²SCAN single point, 4 runs (16 atoms, spin-polarised, light settings): from 25 s to 41 s (both of those: 120 k-points) on 16 vCPUs (AMD EPYC), summing to 2.2 min.", "r²SCAN relaxation (8 atoms, 252 k-points, 5 steps): 15 s on 16 vCPUs (AMD EPYC).", "r²SCAN single point with band energies (8 atoms, 324 k-points, bands at 282 k-points): 16 s on 16 vCPUs (AMD EPYC).", "r²SCAN single point with density of states (8 atoms, 120 k-points, 960-point k-mesh for the density of states): 39 s on 4 vCPUs (AMD EPYC).", "r²SCAN+SOC single point with density of states (8 atoms, 120 k-points, 960-point k-mesh for the density of states): 30 s on 16 vCPUs (AMD EPYC).", "Together these used 74 vCPU-minutes."]}}